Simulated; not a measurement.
{"material": "amorphous Hf₀.₈Si₀.₂O₁.₄₅N₀.₃₆ on SiGe", "family": "amorphous insulators on silicon, germanium and other cubic channels", "design": {"channel": "SiGe", "host": "Hf", "guest": "Si", "share": 0.2, "nitrogen": 0.2}, "what": "one periodic stack of amorphous Hf₀.₈Si₀.₂O₁.₄₅N₀.₃₆ and SiGe(001), with two interfaces", "formula": "Hf36Ge44N20O76Si53", "method": "A stack is periodic, with two abrupt interfaces on SiGe(001), and has no native oxide, interlayer, hydrogen or fixed charge. The insulator has just enough extra anions to take the electrons of the faces' cut bonds. The channel is an unstrained, ordered cell of eight atoms, and not a random alloy. The insulator was melted and quenched between the faces by the learned potential PET-MAD, with every mass set to 25 u, under restraints that keep the channel whole, its back bonds free of anions, the anions apart and the film unpolarised. Then r²SCAN relaxed it for up to about eight steps at one k-point, with the channel's inner planes held, and lined up the two sides by the potentials at their atoms. The insulator's edges are medians over 6 cells of the glass alone, which PET-MAD quenched and r²SCAN relaxed. They are from PBE0 with 1/ε∞ of exact exchange, in one snapshot of PET-MAD's zero-point and 300 K vibrations. The channel's edges are HSE06's at r²SCAN's lattice, with the valence edge raised as spin–orbit coupling raises r²SCAN's. The code is our DFT code, but for the channel's lattice and spin–orbit shift and the glass's ε∞, which are VASP's.", "check_against_measurements": {"summary": "This method failed its check, against internal photoemission from one group on 12 channels and photoemission from seven groups on silicon. Between channels, a change in the insulator's conduction edge over the channel's valence edge was 0.68 eV off (root mean square), where 0.5 was allowed and predicting no change gives 0.70. A change of insulator was 0.69 eV off for electrons, against 0.64, and 0.87 for holes, against 0.92. Without silica, both were about twice as far off as predicting no change. Against internal photoemission, the conduction edges of insulators other than silica lay 0.5 eV too low on silicon, on average, and 0.5 eV too high on germanium. Barriers for holes were 0.7 eV too high on average, and Al₂O₃'s and HfO₂'s on silicon 0.9 to 2.3 eV too high. Nine of the alloy channels weren't compared, SiGe among them. The channel's gap, which the barrier for electrons subtracts, is unchecked, as are the density, the permittivity and the bonds.", "properties": {}}, "caveats": ["The potential feels no long-range field, and it sets where the ions near the interface end up, and so the interface's dipole. Melting eight pairs again in r²SCAN moved their mean barriers by up to 0.7 eV, and the standard errors leave that out.", "A stack has a gap if r²SCAN gives it over 0.3 eV at its one k-point. The others are averaged in, and the mean is unsound if they are the majority.", "By our own rule, a cell is partly crystallised if its cations' strongest Bragg peak is over half a perfect crystal's. Glassy ones have 0.15 to 0.4 of it, and some lie between.", "The hybrid's gaps of these glasses can miss those of real films by about 2 eV either way. Silica's is 9.9 eV against a measured 8.9 (Afanas'ev and Stesmans, 2000)."], "this_stack": {"electron_barrier_ev": 2.761, "hole_barrier_ev": 1.649, "r2scan_gap_at_one_k_point_ev": 0.134}, "mean_of_all_stacks": {"electron_barrier_ev": 2.209, "hole_barrier_ev": 2.201, "percent_with_a_gap": 60.0}, "partly_crystallised": false, "strongest_bragg_peak_of_the_cations": 0.329, "mean_atom_of_the_channel_faces": {"bonds_to_insulator_anions": 1.812, "bonds_to_insulator_cations": 0.125, "bonds_along_the_face": 0.25, "share_with_under_four_bonds": 0.0}, "largest_force_left_ev_angstrom": 0.029, "quench_ps": 13.8, "structure_from_learned_potential": {"lattice_angstrom": [[11.106, 0.0, 0.0], [0.0, 11.106, 0.0], [0.0, 0.0, 31.048]], "sites_fractional": [["Si", 0.0404, 0.0476, 0.4478], ["Ge", 0.2025, 0.2087, 0.4373], ["Si", 0.0241, 0.5137, 0.4463], ["Ge", 0.2413, 0.7225, 0.4394], ["Si", 0.5165, 0.0213, 0.4459], ["Ge", 0.7384, 0.2267, 0.4476], ["Si", 0.5842, 0.4962, 0.4751], ["Ge", 0.7228, 0.7286, 0.4447], ["Si", 0.1178, 0.3749, 0.3982], ["Ge", 0.3754, 0.1224, 0.4003], ["Si", 0.1183, 0.8798, 0.4052], ["Ge", 0.3989, 0.5972, 0.4047], ["Si", 0.6155, 0.3775, 0.4089], ["Ge", 0.8828, 0.1212, 0.4014], ["Si", 0.6157, 0.8759, 0.4018], ["Ge", 0.879, 0.6225, 0.4035], ["Si", 0.9976, 0.2498, 0.3559], ["Ge", 0.2461, 0.9956, 0.3575], ["Si", 0.0002, 0.752, 0.359], ["Ge", 0.2496, 0.5019, 0.3571], ["Si", 0.5019, 0.2538, 0.3593], ["Ge", 0.7474, 0.9971, 0.3581], ["Si", 0.4973, 0.7461, 0.3583], ["Ge", 0.745, 0.496, 0.3604], ["Si", 0.1223, 0.125, 0.313], ["Ge", 0.3778, 0.375, 0.313], ["Si", 0.1223, 0.625, 0.313], ["Ge", 0.3778, 0.875, 0.313], ["Si", 0.6223, 0.125, 0.313], ["Ge", 0.8778, 0.375, 0.313], ["Si", 0.6223, 0.625, 0.313], ["Ge", 0.8778, 0.875, 0.313], ["Si", 0.0027, 0.0, 0.2683], ["Ge", 0.2472, 0.25, 0.2683], ["Si", 0.0027, 0.5, 0.2683], ["Ge", 0.2472, 0.75, 0.2683], ["Si", 0.5027, 0.0, 0.2683], ["Ge", 0.7472, 0.25, 0.2683], ["Si", 0.5027, 0.5, 0.2683], ["Ge", 0.7472, 0.75, 0.2683], ["Si", 0.1223, 0.375, 0.2236], ["Ge", 0.3778, 0.125, 0.2236], ["Si", 0.1223, 0.875, 0.2236], ["Ge", 0.3778, 0.625, 0.2236], ["Si", 0.6223, 0.375, 0.2236], ["Ge", 0.8778, 0.125, 0.2236], ["Si", 0.6223, 0.875, 0.2236], ["Ge", 0.8778, 0.625, 0.2236], ["Si", 0.0027, 0.25, 0.1789], ["Ge", 0.2472, 0.0, 0.1789], ["Si", 0.0027, 0.75, 0.1789], ["Ge", 0.2472, 0.5, 0.1789], ["Si", 0.5027, 0.25, 0.1789], ["Ge", 0.7472, 0.0, 0.1789], ["Si", 0.5027, 0.75, 0.1789], ["Ge", 0.7472, 0.5, 0.1789], ["Si", 0.1223, 0.125, 0.1341], ["Ge", 0.3778, 0.375, 0.1341], ["Si", 0.1223, 0.625, 0.1341], ["Ge", 0.3778, 0.875, 0.1341], ["Si", 0.6223, 0.125, 0.1341], ["Ge", 0.8778, 0.375, 0.1341], ["Si", 0.6223, 0.625, 0.1341], ["Ge", 0.8778, 0.875, 0.1341], ["Si", 0.0037, 0.9998, 0.0853], ["Ge", 0.2395, 0.2558, 0.0876], ["Si", 0.0, 0.5012, 0.088], ["Ge", 0.2493, 0.7493, 0.0875], ["Si", 0.4962, 0.0072, 0.0914], ["Ge", 0.7596, 0.2419, 0.0901], ["Si", 0.501, 0.5036, 0.0895], ["Ge", 0.7501, 0.7495, 0.0877], ["Si", 0.1184, 0.3825, 0.0403], ["Ge", 0.3718, 0.1305, 0.0458], ["Si", 0.124, 0.8696, 0.0394], ["Ge", 0.3815, 0.6263, 0.0411], ["Si", 0.6286, 0.3721, 0.0524], ["Ge", 0.8921, 0.1353, 0.0381], ["Si", 0.6217, 0.8873, 0.0499], ["Ge", 0.8786, 0.6233, 0.0399], ["Si", 0.9908, 0.2869, 0.9866], ["Ge", 0.2708, 0.9891, 0.9958], ["Si", 0.0494, 0.6993, 0.9981], ["Ge", 0.2169, 0.538, 0.9964], ["Si", 0.5156, 0.2485, 0.0086], ["Ge", 0.7198, 0.0338, 0.003], ["Si", 0.4949, 0.7819, 0.0039], ["Ge", 0.7514, 0.4707, 0.9986], ["Si", 0.7835, 0.5257, 0.5942], ["Hf", 0.7622, 0.1209, 0.8108], ["O", 0.9127, 0.0188, 0.8522], ["O", 0.2173, 0.5878, 0.7523], ["Hf", 0.9809, 0.8979, 0.8092], ["Si", 0.079, 0.6538, 0.6303], ["O", 0.5692, 0.2904, 0.7083], ["O", 0.2309, 0.3553, 0.7371], ["O", 0.5927, 0.7999, 0.7298], ["Hf", 0.118, 0.8901, 0.6959], ["O", 0.9158, 0.569, 0.8004], ["O", 0.2197, 0.9471, 0.5534], ["O", 0.6552, 0.2401, 0.7877], ["O", 0.2245, 0.8947, 0.6389], ["O", 0.6955, 0.459, 0.8309], ["O", 0.4502, 0.9048, 0.6725], ["Hf", 0.4441, 0.3768, 0.9157], ["Hf", 0.5668, 0.9962, 0.6358], ["O", 0.2787, 0.8725, 0.7259], ["O", 0.7865, 0.7683, 0.4938], ["O", 0.0131, 0.2811, 0.6588], ["N", 0.396, 0.8903, 0.7989], ["O", 0.839, 0.9662, 0.6738], ["Hf", 0.2523, 0.7657, 0.7795], ["Hf", 0.3132, 0.6218, 0.8829], ["O", 0.3685, 0.4419, 0.6796], ["Hf", 0.9321, 0.6651, 0.7447], ["Si", 0.3823, 0.9106, 0.9275], ["O", 0.3955, 0.6684, 0.7035], ["O", 0.089, 0.0655, 0.6142], ["O", 0.6617, 0.0519, 0.8583], ["O", 0.6106, 0.1691, 0.6336], ["O", 0.6811, 0.4788, 0.9469], ["Si", 0.6518, 0.1881, 0.6839], ["Si", 0.8361, 0.3991, 0.5114], ["O", 0.8013, 0.2217, 0.9145], ["O", 0.305, 0.2596, 0.9179], ["O", 0.4441, 0.4004, 0.7715], ["N", 0.0601, 0.7916, 0.7496], ["O", 0.8027, 0.4092, 0.7435], ["N", 0.6186, 0.0445, 0.7029], ["Hf", 0.2012, 0.6372, 0.5353], ["Hf", 0.3401, 0.3493, 0.5316], ["Si", 0.4609, 0.557, 0.6775], ["Hf", 0.6526, 0.1164, 0.9191], ["O", 0.9884, 0.254, 0.7476], ["O", 0.7246, 0.4753, 0.4903], ["O", 0.322, 0.4283, 0.862], ["O", 0.283, 0.764, 0.4931], ["Hf", 0.3831, 0.88, 0.5374], ["O", 0.9588, 0.444, 0.4852], ["N", 0.8093, 0.25, 0.5008], ["Hf", 0.2716, 0.0403, 0.8061], ["Hf", 0.3604, 0.7611, 0.6488], ["O", 0.6497, 0.5204, 0.5758], ["O", 0.4781, 0.5567, 0.9049], ["Hf", 0.1837, 0.4963, 0.6982], ["O", 0.3351, 0.7194, 0.5706], ["O", 0.9883, 0.0353, 0.4958], ["O", 0.1409, 0.5873, 0.8745], ["O", 0.4449, 0.9677, 0.4864], ["Hf", 0.8518, 0.0853, 0.5378], ["O", 0.6292, 0.9716, 0.7844], ["O", 0.2355, 0.4743, 0.5533], ["O", 0.0099, 0.4974, 0.7265], ["N", 0.8746, 0.2676, 0.8352], ["N", 0.3897, 0.873, 0.9813], ["Hf", 0.7604, 0.6635, 0.827], ["Hf", 0.9529, 0.3856, 0.7916], ["O", 0.966, 0.4371, 0.8894], ["O", 0.7976, 0.4704, 0.6417], ["O", 0.8772, 0.3808, 0.9826], ["O", 0.0472, 0.0573, 0.7019], ["Hf", 0.7468, 0.9226, 0.7319], ["N", 0.6195, 0.7533, 0.8572], ["O", 0.6706, 0.8647, 0.6154], ["Hf", 0.0752, 0.8869, 0.5889], ["N", 0.0535, 0.2526, 0.94], ["O", 0.935, 0.7625, 0.8514], ["N", 0.4716, 0.6189, 0.6285], ["O", 0.6181, 0.1196, 0.4572], ["O", 0.5865, 0.2905, 0.8959], ["O", 0.0963, 0.0545, 0.7825], ["O", 0.7544, 0.9914, 0.9492], ["Hf", 0.9741, 0.6321, 0.8924], ["N", 0.4752, 0.4747, 0.5128], ["O", 0.0085, 0.7124, 0.9482], ["O", 0.5898, 0.7319, 0.9685], ["Hf", 0.8962, 0.3908, 0.6853], ["Si", 0.2592, 0.132, 0.8973], ["Hf", 0.5036, 0.6098, 0.5649], ["Hf", 0.7753, 0.3964, 0.8857], ["O", 0.1283, 0.6072, 0.4675], ["O", 0.3481, 0.7918, 0.8992], ["O", 0.5921, 0.6361, 0.4573], ["N", 0.792, 0.5946, 0.8895], ["O", 0.3554, 0.0834, 0.8602], ["N", 0.1418, 0.18, 0.866], ["N", 0.3694, 0.1131, 0.7563], ["O", 0.5924, 0.548, 0.7022], ["Si", 0.6566, 0.6698, 0.7239], ["Hf", 0.9356, 0.1279, 0.6454], ["O", 0.3335, 0.1635, 0.6642], ["N", 0.8721, 0.0337, 0.7644], ["N", 0.6032, 0.1454, 0.9842], ["O", 0.0405, 0.522, 0.6484], ["O", 0.7014, 0.997, 0.5323], ["Si", 0.999, 0.1101, 0.749], ["Hf", 0.4653, 0.9584, 0.7386], ["O", 0.1649, 0.8706, 0.822], ["O", 0.8629, 0.4459, 0.5598], ["O", 0.1211, 0.3959, 0.8182], ["O", 0.5519, 0.7735, 0.5436], ["Hf", 0.6326, 0.4058, 0.7693], ["Hf", 0.6294, 0.6515, 0.9138], ["Hf", 0.7377, 0.8319, 0.5506], ["O", 0.5076, 0.9633, 0.9078], ["O", 0.2525, 0.4969, 0.9403], ["Hf", 0.8339, 0.8056, 0.6418], ["O", 0.6725, 0.6078, 0.7712], ["N", 0.8969, 0.9112, 0.5769], ["O", 0.4543, 0.3501, 0.9784], ["N", 0.0844, 0.6946, 0.5775], ["Hf", 0.3818, 0.2618, 0.7166], ["O", 0.4291, 0.982, 0.5911], ["O", 0.332, 0.633, 0.8189], ["Hf", 0.9611, 0.1671, 0.8839], ["Hf", 0.1482, 0.3716, 0.8899], ["O", 0.7959, 0.2237, 0.6826], ["O", 0.2625, 0.2844, 0.4824], ["Hf", 0.5429, 0.9124, 0.8419], ["O", 0.2113, 0.65, 0.6562], ["Hf", 0.285, 0.4584, 0.7947], ["O", 0.8618, 0.1723, 0.591], ["N", 0.2676, 0.0162, 0.9352], ["N", 0.0166, 0.7848, 0.6513], ["Hf", 0.2755, 0.0857, 0.611], ["N", 0.7906, 0.7162, 0.7005], ["O", 0.8128, 0.672, 0.5942], ["O", 0.8286, 0.7963, 0.7813], ["O", 0.3221, 0.2163, 0.5723]]}, "structure_after_r2scan": {"lattice_angstrom": [[11.106, 0.0, 0.0], [0.0, 11.106, 0.0], [0.0, 0.0, 31.048]], "sites_fractional": [["Si", 0.0434, 0.0503, 0.4489], ["Ge", 0.2048, 0.2086, 0.4394], ["Si", 0.0256, 0.5105, 0.4469], ["Ge", 0.2371, 0.723, 0.4423], ["Si", 0.5171, 0.0186, 0.4466], ["Ge", 0.7382, 0.2225, 0.4503], ["Si", 0.591, 0.491, 0.4761], ["Ge", 0.7244, 0.7244, 0.4456], ["Si", 0.1196, 0.372, 0.3996], ["Ge", 0.3764, 0.1222, 0.4018], ["Si", 0.1169, 0.8797, 0.4048], ["Ge", 0.3888, 0.6097, 0.4021], ["Si", 0.6165, 0.3739, 0.4073], ["Ge", 0.8836, 0.121, 0.4011], ["Si", 0.619, 0.8739, 0.4036], ["Ge", 0.8798, 0.6205, 0.4044], ["Si", 0.9981, 0.2508, 0.3558], ["Ge", 0.247, 0.9963, 0.3578], ["Si", 0.9994, 0.7501, 0.3592], ["Ge", 0.2484, 0.4965, 0.3573], ["Si", 0.5007, 0.2513, 0.3592], ["Ge", 0.7465, 0.9967, 0.3586], ["Si", 0.502, 0.749, 0.3582], ["Ge", 0.7455, 0.4948, 0.3601], ["Si", 0.1223, 0.125, 0.313], ["Ge", 0.3778, 0.375, 0.313], ["Si", 0.1223, 0.625, 0.313], ["Ge", 0.3778, 0.875, 0.313], ["Si", 0.6223, 0.125, 0.313], ["Ge", 0.8778, 0.375, 0.313], ["Si", 0.6223, 0.625, 0.313], ["Ge", 0.8778, 0.875, 0.313], ["Si", 0.0027, 0.0, 0.2683], ["Ge", 0.2472, 0.25, 0.2683], ["Si", 0.0027, 0.5, 0.2683], ["Ge", 0.2472, 0.75, 0.2683], ["Si", 0.5027, 0.0, 0.2683], ["Ge", 0.7472, 0.25, 0.2683], ["Si", 0.5027, 0.5, 0.2683], ["Ge", 0.7472, 0.75, 0.2683], ["Si", 0.1223, 0.375, 0.2236], ["Ge", 0.3778, 0.125, 0.2236], ["Si", 0.1223, 0.875, 0.2236], ["Ge", 0.3778, 0.625, 0.2236], ["Si", 0.6223, 0.375, 0.2236], ["Ge", 0.8778, 0.125, 0.2236], ["Si", 0.6223, 0.875, 0.2236], ["Ge", 0.8778, 0.625, 0.2236], ["Si", 0.0027, 0.25, 0.1789], ["Ge", 0.2472, 0.0, 0.1789], ["Si", 0.0027, 0.75, 0.1789], ["Ge", 0.2472, 0.5, 0.1789], ["Si", 0.5027, 0.25, 0.1789], ["Ge", 0.7472, 0.0, 0.1789], ["Si", 0.5027, 0.75, 0.1789], ["Ge", 0.7472, 0.5, 0.1789], ["Si", 0.1223, 0.125, 0.1341], ["Ge", 0.3778, 0.375, 0.1341], ["Si", 0.1223, 0.625, 0.1341], ["Ge", 0.3778, 0.875, 0.1341], ["Si", 0.6223, 0.125, 0.1341], ["Ge", 0.8778, 0.375, 0.1341], ["Si", 0.6223, 0.625, 0.1341], ["Ge", 0.8778, 0.875, 0.1341], ["Si", 0.0043, 0.9979, 0.0859], ["Ge", 0.24, 0.2554, 0.0887], ["Si", 0.9978, 0.5007, 0.0886], ["Ge", 0.2503, 0.7491, 0.0877], ["Si", 0.4956, 0.0086, 0.0915], ["Ge", 0.7581, 0.2415, 0.0906], ["Si", 0.4994, 0.5039, 0.09], ["Ge", 0.7501, 0.7498, 0.0889], ["Si", 0.1184, 0.3798, 0.0425], ["Ge", 0.369, 0.1287, 0.0459], ["Si", 0.1237, 0.8683, 0.0396], ["Ge", 0.3827, 0.6259, 0.041], ["Si", 0.6278, 0.373, 0.0541], ["Ge", 0.8908, 0.133, 0.0399], ["Si", 0.6211, 0.8854, 0.0515], ["Ge", 0.8762, 0.6244, 0.0411], ["Si", 0.9887, 0.286, 0.99], ["Ge", 0.2707, 0.9844, 0.996], ["Si", 0.0481, 0.6966, 0.9995], ["Ge", 0.2159, 0.5343, 0.9979], ["Si", 0.5151, 0.2489, 0.0099], ["Ge", 0.716, 0.0308, 0.0039], ["Si", 0.4969, 0.7811, 0.0046], ["Ge", 0.7498, 0.4713, 0.0009], ["Si", 0.7886, 0.5238, 0.5941], ["Hf", 0.7667, 0.1146, 0.8119], ["O", 0.9183, 0.0141, 0.8539], ["O", 0.2228, 0.5766, 0.7516], ["Hf", 0.9865, 0.8901, 0.8111], ["Si", 0.0815, 0.6485, 0.6321], ["O", 0.5718, 0.2831, 0.7094], ["O", 0.2323, 0.3436, 0.7392], ["O", 0.6006, 0.7945, 0.7308], ["Hf", 0.1215, 0.8867, 0.6969], ["O", 0.9191, 0.5643, 0.8026], ["O", 0.224, 0.9438, 0.5548], ["O", 0.6633, 0.2343, 0.7878], ["O", 0.2312, 0.8887, 0.6401], ["O", 0.6974, 0.4518, 0.8312], ["O", 0.4576, 0.895, 0.6722], ["Hf", 0.4409, 0.3745, 0.9173], ["Hf", 0.5729, 0.9898, 0.6365], ["O", 0.2822, 0.8697, 0.7265], ["O", 0.7875, 0.7574, 0.4954], ["O", 0.0184, 0.2804, 0.6631], ["N", 0.4033, 0.8806, 0.7989], ["O", 0.8497, 0.958, 0.6758], ["Hf", 0.2557, 0.7553, 0.7781], ["Hf", 0.3137, 0.6179, 0.883], ["O", 0.3703, 0.436, 0.6828], ["Hf", 0.937, 0.6567, 0.7463], ["Si", 0.3831, 0.9076, 0.9276], ["O", 0.4027, 0.666, 0.7038], ["O", 0.0935, 0.0582, 0.6178], ["O", 0.6653, 0.0511, 0.8601], ["O", 0.6148, 0.1631, 0.6347], ["O", 0.6806, 0.4775, 0.9497], ["Si", 0.6551, 0.1817, 0.685], ["Si", 0.8407, 0.3951, 0.5116], ["O", 0.8006, 0.2192, 0.9185], ["O", 0.3079, 0.2527, 0.9203], ["O", 0.4459, 0.39, 0.7739], ["N", 0.0662, 0.7832, 0.7498], ["O", 0.8045, 0.4074, 0.7442], ["N", 0.6254, 0.0371, 0.7037], ["Hf", 0.206, 0.6329, 0.5376], ["Hf", 0.3467, 0.3422, 0.5335], ["Si", 0.4631, 0.5497, 0.6789], ["Hf", 0.6508, 0.1158, 0.9196], ["O", 0.9888, 0.2457, 0.7524], ["O", 0.733, 0.474, 0.4891], ["O", 0.3207, 0.4239, 0.8641], ["O", 0.2855, 0.7603, 0.4949], ["Hf", 0.389, 0.8775, 0.5391], ["O", 0.965, 0.437, 0.4859], ["N", 0.8086, 0.2469, 0.5024], ["Hf", 0.2797, 0.0265, 0.8057], ["Hf", 0.3624, 0.7529, 0.6487], ["O", 0.657, 0.5307, 0.5734], ["O", 0.478, 0.5539, 0.9062], ["Hf", 0.1832, 0.4823, 0.699], ["O", 0.3387, 0.7183, 0.5726], ["O", 0.9928, 0.0392, 0.4967], ["O", 0.141, 0.5825, 0.8793], ["O", 0.4455, 0.9654, 0.4871], ["Hf", 0.8572, 0.0764, 0.5412], ["O", 0.6397, 0.9648, 0.7862], ["O", 0.2553, 0.4754, 0.5571], ["O", 0.0123, 0.4884, 0.7287], ["N", 0.8741, 0.2639, 0.839], ["N", 0.392, 0.8722, 0.982], ["Hf", 0.7625, 0.6583, 0.8279], ["Hf", 0.9532, 0.3802, 0.7938], ["O", 0.9656, 0.4334, 0.8927], ["O", 0.7932, 0.4629, 0.6409], ["O", 0.8763, 0.3795, 0.9889], ["O", 0.0542, 0.0551, 0.7047], ["Hf", 0.7546, 0.9173, 0.7335], ["N", 0.6242, 0.7504, 0.859], ["O", 0.6802, 0.8595, 0.617], ["Hf", 0.0796, 0.8827, 0.5897], ["N", 0.0537, 0.2545, 0.9438], ["O", 0.9374, 0.7581, 0.8536], ["N", 0.4725, 0.6066, 0.629], ["O", 0.6181, 0.1175, 0.459], ["O", 0.5845, 0.2874, 0.8988], ["O", 0.1033, 0.0469, 0.7852], ["O", 0.753, 0.9895, 0.9508], ["Hf", 0.9725, 0.6276, 0.8945], ["N", 0.4829, 0.4643, 0.5129], ["O", 0.0034, 0.71, 0.9503], ["O", 0.5927, 0.7303, 0.9701], ["Hf", 0.8942, 0.39, 0.6858], ["Si", 0.2572, 0.1293, 0.8983], ["Hf", 0.502, 0.6033, 0.5655], ["Hf", 0.7759, 0.3912, 0.8863], ["O", 0.1291, 0.6053, 0.4684], ["O", 0.3494, 0.7871, 0.9005], ["O", 0.5935, 0.6285, 0.4559], ["N", 0.7904, 0.5878, 0.8905], ["O", 0.3503, 0.0801, 0.8606], ["N", 0.1373, 0.1827, 0.8698], ["N", 0.3789, 0.1035, 0.7576], ["O", 0.5944, 0.5405, 0.7039], ["Si", 0.66, 0.6625, 0.725], ["Hf", 0.9427, 0.1262, 0.6489], ["O", 0.3384, 0.155, 0.666], ["N", 0.8794, 0.0248, 0.7666], ["N", 0.6001, 0.1417, 0.9871], ["O", 0.0354, 0.5196, 0.6503], ["O", 0.7056, 0.9902, 0.5339], ["Si", 0.0055, 0.1031, 0.752], ["Hf", 0.4712, 0.9488, 0.7381], ["O", 0.1704, 0.858, 0.8221], ["O", 0.8665, 0.4422, 0.5599], ["O", 0.1203, 0.3947, 0.8202], ["O", 0.5529, 0.7694, 0.5454], ["Hf", 0.6343, 0.3998, 0.77], ["Hf", 0.629, 0.6484, 0.9151], ["Hf", 0.741, 0.8251, 0.552], ["O", 0.508, 0.9616, 0.9081], ["O", 0.2552, 0.4902, 0.943], ["Hf", 0.8381, 0.7952, 0.6451], ["O", 0.6736, 0.6027, 0.7726], ["N", 0.9038, 0.9075, 0.5746], ["O", 0.4535, 0.3508, 0.9807], ["N", 0.0899, 0.6881, 0.5792], ["Hf", 0.3854, 0.2531, 0.719], ["O", 0.435, 0.9787, 0.5919], ["O", 0.3294, 0.6246, 0.8195], ["Hf", 0.9595, 0.1618, 0.887], ["Hf", 0.1461, 0.37, 0.8924], ["O", 0.7991, 0.2193, 0.6842], ["O", 0.2563, 0.2838, 0.486], ["Hf", 0.5496, 0.9076, 0.8418], ["O", 0.213, 0.6408, 0.6583], ["Hf", 0.2855, 0.4491, 0.7957], ["O", 0.869, 0.1656, 0.5939], ["N", 0.2675, 0.0121, 0.9358], ["N", 0.022, 0.7813, 0.6521], ["Hf", 0.2807, 0.0783, 0.6129], ["N", 0.7959, 0.7044, 0.7018], ["O", 0.8254, 0.6678, 0.596], ["O", 0.8356, 0.7886, 0.7824], ["O", 0.3281, 0.2106, 0.5742]]}, "definitions": "The barrier for holes is the channel's valence edge less the insulator's, and that for electrons is the insulator's conduction edge less the channel's. By our own rule, the glass's valence edge passes over one filled level for every 20 anions, which in oxides usually puts it 0.2 to 0.7 eV under the highest, and with nitrogen can put it further. Its conduction edge passes over up to as many empty levels that are spread over fewer than ten atoms.", "run_times": ["r²SCAN and HSE06 on the channel's crystal in our DFT code (8 atoms): 40 s on 16 vCPUs (AMD EPYC).", "melt, quench and vibrations of the glass with PET-MAD, 6 runs (99 atoms): 924 to 2,653 s each on 4 vCPUs (AMD EPYC, Intel Xeon).", "r²SCAN relaxation of the glass in our DFT code, 6 runs (99 atoms): 152 to 981 s each on 16 vCPUs (AMD EPYC, Intel Xeon).", "levels of the glass in our DFT code, once with HSE06 and twice with dielectric-dependent PBE0, 6 runs (99 atoms): 371 to 793 s each on 16 vCPUs (AMD EPYC, Intel Xeon).", "melt and quench of the insulator on the channel with PET-MAD, 10 runs (229 atoms): 506 to 1,579 s each on 16 vCPUs (AMD EPYC, Intel Xeon).", "r²SCAN relaxation of the stack in our DFT code, 10 runs (229 atoms): 292 to 938 s each on 16 vCPUs (AMD EPYC, Intel Xeon)."]}